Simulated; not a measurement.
{"formula": "Ca2Cu7Zn3", "space_group": "P2/m", "property": "relaxed structure and formation energy", "method": {"name": "r²SCAN", "program": "dft", "known_error": "On alloys and other crystals with few anions or none in our tests, it missed measured formation enthalpies by 0.05 eV per atom and volumes by 1.5% on average. Its competing phases and elements may have used any of our builds. Put on one zero, their energies agreed within 0.13 meV per atom in nine of ten, but about one magnetic run in fifty ended in another state."}, "notes": ["A learned potential took the relaxation's first steps, and DFT finished it. No distortion of lower symmetry was looked for, except any that an order of spins or orbitals brings, so the crystal may be unstable against one.", "The hull is built from a list of measured and predicted phases of these elements, in the same method. Most of those were relaxed by a learned potential and then loosely by DFT, which in a few left the potential's cell as it was.", "In our tests the cohesive energies of 22 transition metals missed by 0.4 eV per atom on average, and a compound carries its elements' errors in proportion.", "The states at the Fermi level are averaged over about 0.1 eV.", "A label such as Cu1 counts that element's sites, in the structure's order.", "The formation energy is relative to fcc Ca, fcc Cu and hcp Zn.", "Our list of phases has no other structure of this formula, so none was compared."], "values": {"formation_energy_eV_per_atom": -0.181, "energy_above_hull_meV_per_atom": 0, "cohesive_energy_eV_per_atom": 3.17, "band_gap_eV": 0.0, "states_at_fermi_level_per_eV_per_atom": 0.44, "unenhanced_sommerfeld_coefficient_mJ_per_K2_per_mol_of_atoms": 1.04, "density_g_per_cm3": 6.49, "volume_Å3_per_atom": 15.38, "magnetic_order": "none", "dimensions_of_bonding": 3, "is_polar": false, "nearest_neighbours_Å": {"Cu–Cu": 2.49, "Cu–Zn": 2.51, "Ca–Cu": 2.92}, "neighbours": {"Ca": "12 Cu at 2.92 to 3.30 Å and 6 Zn (2 at 3.24, 2 at 3.28 and 2 at 3.29 Å)", "Cu1 and Cu2": "6 Cu at 2.50 to 2.55 Å, 2 Zn at 2.53 to 2.55 Å and 4 Ca at 3.25 to 3.26 Å [icosahedron]", "Cu3": "4 Cu at 2.49 Å, 4 Zn (2 at 2.55 and 2 at 2.56 Å) and 4 Ca at 3.30 Å [icosahedron]", "Cu4": "5 Cu (2 at 2.49 and 3 at 2.88 to 3.00 Å), 4 Zn (2 at 2.52 and 2 at 2.54 Å) and 3 Ca (1 at 2.96 and 2 at 2.98 Å)", "Cu5": "7 Cu (4 at 2.50 to 2.51 and 3 at 2.91 to 3.00 Å), 2 Zn at 2.51 Å and 3 Ca (1 at 2.92, 1 at 2.94 and 1 at 2.96 Å)", "Zn1": "6 Cu (4 at 2.52 and 2 at 2.55 Å), 2 Zn at 2.62 Å and 4 Ca at 3.28 Å [icosahedron]", "Zn2": "7 Cu at 2.51 to 2.56 Å, 1 Zn at 2.62 Å and 4 Ca (2 at 3.24 and 2 at 3.29 Å) [icosahedron]"}, "lowest_mixture_of_other_formulas": [{"formula": "CaCu3Zn2", "space_group": "P6/mmm", "share_of_atoms": 0.75, "formation_energy_eV_per_atom": -0.2, "structure_is_from": "Alexandria"}, {"formula": "CaCu5", "space_group": "P6/mmm", "share_of_atoms": 0.25, "formation_energy_eV_per_atom": -0.115, "structure_is_from": "the Materials Project"}], "energy_above_that_mixture_meV_per_atom": -2}, "structure": {"cell": {"a": 5.107, "b": 4.064, "c": 8.893, "beta": 90.55}, "sites": [["Ca", "2m", 0.2502, 0, 0.247], ["Cu", "1b", 0, 0.5, 0], ["Cu", "1e", 0.5, 0.5, 0], ["Cu", "1f", 0, 0.5, 0.5], ["Cu", "2m", 0.2448, 0, 0.5816], ["Cu", "2m", 0.2513, 0, 0.9192], ["Zn", "1h", 0.5, 0.5, 0.5], ["Zn", "2n", 0.2429, 0.5, 0.753]], "relaxed_in": "r²SCAN", "before_relaxation": {"source": "a guess, made by putting other elements into another crystal's structure, and relaxing or resizing it with learned potentials", "space_group": "P2/m", "cell": {"a": 5.104, "b": 4.053, "c": 8.909, "beta": 90.55}, "sites": [["Ca", "2m", 0.2523, 0, 0.2469], ["Cu", "1b", 0, 0.5, 0], ["Cu", "1e", 0.5, 0.5, 0], ["Cu", "1f", 0, 0.5, 0.5], ["Cu", "2m", 0.2419, 0, 0.5799], ["Cu", "2m", 0.2489, 0, 0.92], ["Zn", "1h", 0.5, 0.5, 0.5], ["Zn", "2n", 0.2425, 0.5, 0.7527]]}}, "notes_on_the_results": {"notes": ["The relaxed crystal is itself among the listed phases, one built by analogy with a form of Ca₂Cu₇Al₃.", "No lower state came from starting with parallel spins."]}, "run_times": {"relaxation_and_ground_state": ["The learned potential PET-MAD, first guess at the structure, which DFT may not use (12 atoms): 14 s on 4 vCPUs (AMD EPYC).", "r²SCAN single point, 2 runs (12 atoms): 16 s (48 k-points, spin-polarised) and 16 s (180 k-points, light settings) on 4 vCPUs (AMD EPYC).", "r²SCAN single point, 3 runs (12 atoms): from 11 s (180 k-points, spin-polarised, light settings) to 15 s (448 k-points) on 16 vCPUs (AMD EPYC), summing to 38 s.", "r²SCAN relaxation, 2 runs (12 atoms): 12 s (210 k-points, 5 steps) and 29 s (448 k-points, 4 steps) on 16 vCPUs (AMD EPYC).", "r²SCAN single point with band energies (12 atoms, 252 k-points, bands at 343 k-points): 26 s on 16 vCPUs (AMD EPYC).", "Together these used 31 vCPU-minutes."]}}